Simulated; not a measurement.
{"formula": "Ce2ScB6C3", "space_group": "P6/mmm", "property": "Bader charges", "method": {"name": "r²SCAN, with Bader's analysis of the density", "program": "our DFT code", "known_error": "In our tests on over 100 crystals, our DFT code's and VASP's mean charges of an element differed by 0.01 e in the median, and by about 0.3 e at most, in perchlorates, where our DFT code's match a calculation with all the electrons."}, "notes": ["A Bader charge is not an oxidation state: in a salt it's usually smaller, and in an alloy it also counts how the atoms share the space.", "Our own script averages the atoms' charges, and gives any maximum of the density on a bond between two like atoms of a non-metal or metalloid to those atoms.", "Electrons between the atoms, as in an electride, count as an atom's unless the density has a maximum there.", "The remaining notes are on the crystal's structure and ground state.", "r²SCAN leaves the 4f electron of trivalent Ce at the Fermi level, which can make an insulator a metal. A partly filled 4f shell has several states in r²SCAN, and a calculation can end in one that is up to 0.1 eV per atom above the lowest."], "structure": {"cell": {"a": 6.558, "c": 3.549}, "sites": [["Ce", "2c", "1/3", "2/3", 0], ["Sc", "1a", 0, 0, 0], ["B", "6k", 0.2735, 0, 0.5], ["C", "3g", 0.5, 0, 0.5]], "relaxed_in": "r²SCAN", "starting_structure": "a calculated one, made by putting other elements into a structure from the Materials Project or the Crystallography Open Database and relaxing it with the learned potential PET-OMat"}, "values": {"mean_charges_e": {"Ce": 1.74, "Sc": 1.63, "B": 0.3, "C": -2.31}, "mean_basin_volumes_Å3": {"Ce": 17.2, "Sc": 9.9, "B": 8.0, "C": 13.4}}, "ground_state": {"method": "r²SCAN", "program": "our DFT code", "energy_above_hull_meV_per_atom": 0, "magnetic_order": "none"}, "run_times": {"this_property": ["Our DFT code, r²SCAN single point with Bader charges (12 atoms, 896 k-points): 48 s on 4 vCPUs (Intel Xeon)."]}}